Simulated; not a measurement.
{"formula": "C6H8MnN10O2", "space_group": "Aea2", "property": "refractive index and optical absorption", "method": {"name": "r²SCAN+rVV10 by independent particles, moved to HSE06's gap, without excitons, local fields, phonons or spin–orbit coupling", "program": "dft", "known_error": "We have no test on magnets, and in our tests on 54 other crystals with direct gaps over 1.2 eV, it missed the refractive index measured below the gap by 3% on average."}, "notes": ["In a magnet one shift for all transitions is crude, and those within an ion's own shell, which colour many such crystals, are missing. Local fields would lower the index and the absorption most for light polarised perpendicular to its layers. In our tests on four layered semiconductors, that index less the one within the layers was 0.2 to 0.6 too high, so a large birefringence may be half the real one, and a small one many times too small or of the wrong sign.", "The onsets share the error of HSE06's gap. We have no test on such salts of divalent manganese, and in our tests on ten ionic halides without moments, to which it gave 4 to 6 eV, HSE06 was 1.1 to 2.6 eV narrower than the measured band gap.", "Coordinates of k are in the reciprocal axes of the conventional cell.", "The remaining notes are on the crystal's structure and ground state.", "Without a U, the gap in r²SCAN+rVV10 of a compound with moments on an open d shell can be several times too narrow.", "r²SCAN+rVV10 can choose the wrong magnetic order, or give one to a crystal that really has none."], "structure": {"cell": {"a": 9.486, "b": 12.083, "c": 8.851}, "sites": [["Mn", "4a", 0, 0, 0.0031], ["C", "8b", 0.0085, 0.1379, 0.4937], ["C", "8b", 0.0331, 0.2488, 0.5613], ["C", "8b", 0.2062, 0.3525, 0.7053], ["O", "8b", 0.0447, 0.1713, 0.0331], ["N", "8b", 0.1482, 0.2561, 0.651], ["N", "8b", 0.1672, 0.4555, 0.6681], ["N", "8b", 0.1575, 0.4592, 0.3218], ["N", "8b", 0.1856, 0.3517, 0.3007], ["N", "8b", 0.2439, 0.0215, 0.7441], ["H", "8b", 0.0526, 0.1397, 0.3794], ["H", "8b", 0.0622, 0.0734, 0.5569], ["H", "8b", 0.1039, 0.3786, -0.014], ["H", "8b", 0.1994, 0.1844, 0.6798]], "relaxed_in": "r²SCAN+rVV10", "starting_structure": "a measured one from the Crystallography Open Database"}, "values": {"refractive_index_at_long_wavelengths": 1.71, "electronic_permittivity": 2.94, "refractive_index_at_589_nm": 1.74, "refractive_index_at_589_nm_by_polarisation": {"along a": 1.75, "along b": 1.81, "along c": 1.66}, "birefringence_at_long_wavelengths": 0.147, "birefringence_at_589_nm": 0.153, "abbe_number": 41, "onset_of_direct_absorption_at_1_per_μm_eV": 4.8, "onset_above_band_gap_eV": 0.5, "onset_of_direct_absorption_at_10_per_μm_eV": 5.89, "direct_absorption_at_589_nm_per_μm": 0, "efficiency_of_an_ideal_solar_cell_0.5_μm_thick_by_direct_absorption_percent": 0.0}, "ground_state": {"method": "r²SCAN+rVV10", "program": "dft", "energy_above_hull_meV_per_atom": 203, "magnetic_order": "antiferromagnetic"}, "notes_on_the_results": {"notes": ["Every transition is moved up by 1.86 eV, which makes the least direct gap 4.30 eV, as in HSE06. That is also its band gap, to within 0.02 eV.", "The transition across r²SCAN+rVV10's least direct gap, at the zone-boundary point k = (0.5, 1, 0), is forbidden or nearly so: its Kane energy 2|p|²/m is under 0.01 eV. The first transition at that point whose mean Kane energy is 1 eV or more lies 2.47 eV higher.", "Direct absorption that is under 1 per μm, but can still matter in a thick piece, begins at the least direct gap of 4.30 eV.", "Some polarisation reaches 1 per μm at 4.67 eV, and at 4.81 eV all of them do, a spread of 0.14 eV. By axis, it is first reached at 4.81 eV along a, 4.80 eV along b and 4.67 eV along c. In between, the strongest absorption falls back to 1.7 per μm, at 4.78 eV.", "Up to 11 eV, the mean ε₂, smoothed, has peaks of 0.38 at 5.0 eV, 3.7 at 6.7 eV, 1.8 at 7.7 eV and 2.3 at 8.6 eV.", "The remaining notes are on the crystal's structure and ground state.", "In rougher runs, whose k-points may differ, another magnetic order has nearly the lowest one's energy, and a gap in r²SCAN+rVV10 that is about 0.3 eV narrower."]}, "run_times": {"this_property": ["HSE06 single point with band energies (54 atoms, 3×3×3 k-mesh, bands at 7 k-points, spin-polarised): 9.2 min on 16 vCPUs (AMD EPYC).", "r²SCAN+rVV10 single point with independent-particle optics, 2 runs (54 atoms, 96 k-points, spin-polarised): 2.9 min (1 k-point for the optics, 79 empty bands) and 40 min (136 empty bands) on 16 vCPUs (AMD EPYC).", "Together these used 14 vCPU-hours."]}}